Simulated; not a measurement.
{"formula": "Ag3Au7Sn2", "space_group": "P2/m", "property": "relaxed structure and formation energy", "method": {"name": "r²SCAN", "program": "dft", "known_error": "On alloys and other crystals with few anions or none in our tests, it missed measured formation enthalpies by 0.05 eV per atom and volumes by 1.5% on average. Its competing phases and elements may have used any of our builds. Put on one zero, their energies agreed within 0.13 meV per atom in nine of ten, but about one magnetic run in fifty ended in another state."}, "notes": ["A learned potential took the relaxation's first steps, and DFT finished it. No distortion of lower symmetry was looked for, except any that an order of spins or orbitals brings, so the crystal may be unstable against one.", "The values with spin–orbit coupling rest on a further run, with no atom moved. All the others leave it out.", "The hull is built from a list of measured and predicted phases of these elements, in the same method. Most of those were relaxed by a learned potential and then loosely by DFT, which in a few left the potential's cell as it was.", "In our tests the cohesive energies of 22 transition metals missed by 0.4 eV per atom on average, and a compound carries its elements' errors in proportion.", "The states at the Fermi level are averaged over about 0.1 eV.", "A label such as Ag1 counts that element's sites, in the structure's order.", "The formation energy is relative to fcc Ag, fcc Au and grey Sn.", "Our list of phases has no other structure of this formula, so none was compared.", "r²SCAN puts grey tin, the reference for Sn, about 0.1 eV per atom too far below white tin, the metal (against the real difference in Mehl et al., arXiv:2010.07168). So a metal's formation energy can be about 0.1 eV too high for each Sn atom, as our fit to measured intermetallics also finds, with a wide scatter. That changes its energy above the hull only where elemental Sn is a competing phase."], "structure": {"cell": {"a": 3.979, "b": 4.118, "c": 14.637, "beta": 97.67}, "sites": [["Ag", "1a", 0, 0, 0], ["Ag", "2n", 0.2144, 0.5, 0.4281], ["Au", "1e", 0.5, 0.5, 0], ["Au", "2m", 0.2883, 0, 0.576], ["Au", "2m", 0.4293, 0, 0.8564], ["Au", "2n", 0.0752, 0.5, 0.1539], ["Sn", "2m", 0.1421, 0, 0.2858]], "relaxed_in": "r²SCAN", "before_relaxation": {"source": "a calculated one from the Alexandria database", "space_group": "P2/m", "cell": {"a": 4.029, "b": 4.177, "c": 14.704, "beta": 97.72}, "sites": [["Ag", "1a", 0, 0, 0], ["Ag", "2n", 0.2139, 0.5, 0.4278], ["Au", "1e", 0.5, 0.5, 0], ["Au", "2m", 0.29, 0, 0.576], ["Au", "2m", 0.4285, 0, 0.8557], ["Au", "2n", 0.0746, 0.5, 0.1527], ["Sn", "2m", 0.1392, 0, 0.2858]]}}, "values": {"formation_energy_eV_per_atom": -0.011, "energy_above_hull_meV_per_atom": 79, "cohesive_energy_eV_per_atom": 3.27, "band_gap_eV": 0.0, "states_at_fermi_level_per_eV_per_atom": 0.34, "unenhanced_sommerfeld_coefficient_mJ_per_K2_per_mol_of_atoms": 0.79, "density_g_per_cm3": 13.55, "volume_Å3_per_atom": 19.81, "magnetic_order": "none", "formation_energy_with_spin_orbit_eV_per_atom": -0.007, "band_gap_with_spin_orbit_eV": 0.0, "states_at_fermi_level_with_spin_orbit_per_eV_per_atom": 0.35, "dimensions_of_bonding": 3, "is_polar": false, "nearest_neighbours_Å": {"Au–Sn": 2.81, "Ag–Au": 2.86}, "neighbours": {"Ag1": "12 Au (4 at 2.86, 4 at 2.88 and 4 at 3.04 Å) [cuboctahedron]", "Ag2": "6 Au (2 at 2.86, 2 at 2.87 and 2 at 2.97 Å), 2 Ag at 2.88 Å and 2 Sn at 2.92 Å", "Au1": "4 Ag at 2.86 Å and 8 Au (4 at 2.93 and 4 at 2.99 Å) [cuboctahedron]", "Au2": "2 Sn at 2.82 and 2.83 Å, 6 Ag (2 at 2.86, 2 at 2.87 and 2 at 2.97 Å) and 2 Au at 2.96 and 2.98 Å", "Au3 and Au4": "2 Sn at 2.81 to 2.87 Å, 6 Au at 2.87 to 2.99 Å and 2 Ag at 2.88 to 3.04 Å", "Sn": "6 Au at 2.81 to 2.87 Å and 2 Ag at 2.92 Å"}, "shortest_distances_of_other_pairs_Å": {"Sn–Sn": 3.98}, "lowest_mixture_of_other_formulas": [{"formula": "Ag2Au3", "space_group": "P4/m", "share_of_atoms": 0.556, "formation_energy_eV_per_atom": -0.071, "structure_is_from": "OQMD"}, {"formula": "AuSn", "space_group": "P6_3/mmc", "share_of_atoms": 0.333, "formation_energy_eV_per_atom": -0.13, "structure_is_from": "the Materials Project"}, {"formula": "AgAu3", "space_group": "Pm-3m", "share_of_atoms": 0.111, "formation_energy_eV_per_atom": -0.06, "structure_is_from": "the Materials Project"}], "energy_above_that_mixture_meV_per_atom": 79}, "notes_on_the_results": {"notes": ["The crystal's structure is within 0.1 Å of space group Cmmm.", "No lower state came from starting with parallel spins."]}, "run_times": {"relaxation_and_ground_state": ["The learned potential PET-MAD, first guess at the structure, which DFT may not use (12 atoms): 16 s on 4 vCPUs (Intel Xeon).", "r²SCAN single point, 2 runs (12 atoms): 13 s (140 k-points, light settings) and 21 s (40 k-points, spin-polarised) on 4 vCPUs (Intel Xeon).", "r²SCAN single point, 2 runs (12 atoms, 140 k-points, spin-polarised, light settings): 12 to 15 s each on 16 vCPUs (Intel Xeon).", "r²SCAN relaxation, 2 runs (12 atoms): 23 s (168 k-points, 6 steps) and 23 s (396 k-points, 4 steps) on 16 vCPUs (Intel Xeon).", "r²SCAN single point with band energies (12 atoms, 192 k-points, bands at 289 k-points): 33 s on 16 vCPUs (Intel Xeon).", "r²SCAN single point with density of states (12 atoms, 98 k-points, 784-point k-mesh for the density of states): 13 s on 16 vCPUs (Intel Xeon).", "r²SCAN+SOC single point with density of states (12 atoms, 98 k-points, 784-point k-mesh for the density of states): 58 s on 16 vCPUs (Intel Xeon).", "Together these used 51 vCPU-minutes."]}}